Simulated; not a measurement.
{"film": "amorphous In–Ga–Zn oxide (In:Ga:Zn = 1:3:6)", "defect": "one added H", "method": "Plane-wave PAW DFT in VASP 6.6.1, with the potentials In_d, Ga_d_GW, Zn, O and H, at 450 eV, in a periodic amorphous cell of about 72 metal atoms, made self-consistent at the one k-point (¼, ¼, ¼). Each run begins with a rough one in PBEsol, which in a charged cell gives a BRMIX warning, as it starts from neutral atoms. Every run is a single point at a structure that r²SCAN relaxed in our DFT code, in a cell that a learned potential had quenched. A defect's structure is a minimum from a search about one site. It needn't be the lowest there, nor its charge the stable one. The cell has one defect for about 100 O, and a uniform background cancels any charge. Its O are matched to the perfect film's by the least movement, which also names any vacant site, and a distance from the defect is from the nearest of that site and its H. r²SCAN and LAK are meta-GGAs, and HSE06 is a screened hybrid. A shift is a core electron's binding energy, as XPS sees it, less its element's mean in the perfect cell. An initial-state shift has no hole, and is that of the depth of r²SCAN's 1s level, for the metals too. A shift with the hole comes from the cost in total energy of taking an electron from one atom's O 1s, In 3d, Ga 2p or Zn 2p shell and out of the cell, while the valence electrons relax, without spin, and the atoms and the other core electrons are held. That cost less the 1s level's depth is set against its mean over eight O, or two atoms of that metal, drawn at random from the perfect cell, and the difference is added to the initial-state shift. A defect's cell is aligned with the perfect one on the levels of the half of the atoms that lie furthest from the defect. The atoms described are any hydroxyl's O, the nearest metal to any H on metal and, where electrons are trapped, the nearby metal or pair of metals whose spheres gain most s electrons in r²SCAN. Beside an H, those must also match the metals that hold the electrons in our DFT code. If that leaves no O or no metal, the most changed one is added, which is that within 4 Å whose 1s level the defect moves most, up or down. In, Ga and Zn count as bonded to O within 2.65, 2.35 and 2.5 Å, and to H within 2.45, 2.2 and 2.25, and H to O within 1.3.", "film's_making": "The film is modelled by 8 cubic, periodic and stoichiometric cells of 154 atoms, with no surface and no hydrogen of their own. A learned potential cooled each from a melt, at 10 K/ps from 1,900 to 700 K, at no pressure. r²SCAN relaxed the cells to zero pressure, though a cube keeps a shear stress of about 1 GPa, and aged them: it put a vacancy (neutral, and +2) or a proton at each O, or a hydride beside each metal atom, relaxed, undid that and relaxed again, and kept any form that was over 0.04 eV lower with no O–O or metal–metal bond. A wider search can still find lower ones. A sputtered or ALD film isn't made so, and its structure may differ.", "known_errors": "An initial-state shift can have the wrong sign beside a defect: in our first 450 or so defects, r²SCAN's hole added 0.4 to 1.0 eV at a hydroxyl, and took 0.3 to 1.0 eV from a metal with trapped electrons, 0.2 ± 0.1 from a hydride's metal and 0.1 ± 0.2 from an O beside a vacancy. Beside a charged defect that was alone, with no free carriers, the shifts would be roughly 0.2 eV higher for each positive charge and lower for each negative one, which can be 100% of them, and that isn't added. The few drawn atoms leave the zero of the shifts with a hole unsure by about 0.04 eV, or 8% of a shift of 0.5 eV. In five defects' cells, a cutoff of 600 eV or four k-points moved r²SCAN's shifts by at most 0.01 eV, or 2% of their mean size. Between gases, such shifts were within about 5% of those of PySCF with all electrons, though each metal had only two or three gases. No larger cell was tried, and no second code has repeated a film.", "lab_check": "Against hydroxyls' measured O 1s shifts in eight crystalline hydroxides and oxyhydroxides, r²SCAN's were 14% (0.16 eV) off on average, mostly too small, which passes our bar of 25%. LAK's and HSE06's were 12% off. In amorphous InGaZnO₄, ZnGa₂O₄ and ZnAl₂O₄, seven separations of O 1s from a metal's line, less the same in that metal's own oxide, were 92% (0.23 eV) off in r²SCAN, which misses that bar, though the sources themselves scatter by 0.1 to 0.3 eV. The shifts of metal–metal bonds in GaSe and InSe had the right sign and were 33% too small, but are too few for a test. No shift at a vacancy or a hydride was checked.", "series": "XPS shifts: added H atoms in amorphous In–Ga–Zn oxide (In:Ga:Zn = 1:3:6)", "cell": {"name": "cell 5, site 106", "atoms_with_no_defect": "In7 Ga21 Zn42 O84", "side_Å": 12.36, "film's_density_g/cm³": 5.44}, "charge": "−1", "hydrogen_is": "a hydroxyl", "atoms_within_4_Å_of_the_defect_or_described_below,_by_their_numbers_in_this_cell,_xyz_in_Å": "H 154: 0.00 0.00 0.00; O 102: 0.93 -0.07 -0.31; O 92: -1.54 -0.45 0.41; Zn 28: -1.66 -0.13 -1.56; Zn 39: 1.63 -1.25 1.09; Zn 52: -0.99 -2.26 0.90; Zn 29: -1.04 2.48 0.32; In 3: 2.03 1.69 -0.77; O 106: -1.62 1.79 -1.39; Zn 56: 0.82 0.87 2.55; O 103: -0.37 -1.42 -2.49; O 127: -0.98 1.72 2.20; Ga 11: -2.33 0.48 1.80; O 123: 0.88 -2.92 0.24; O 144: 2.27 1.66 1.48; O 111: 0.63 3.25 -0.47; Ga 17: 1.14 -0.57 -3.11; O 86: 1.58 1.19 -2.84; Zn 44: 0.77 -2.95 -1.74; Zn 33: 0.54 -1.47 3.40; O 145: 2.39 -1.74 -2.39; O 91: 3.78 0.39 -0.49", "about_this_form": ["Its H is bonded as at charge +1, and metals nearby trap the two further electrons. Except in Ga-rich films with no In, such forms nearly always lie over their site's form at +1 in HSE06, even with the Fermi level at the conduction edge."], "atoms": [{"line": "O 1s of atom 102", "is": "a hydroxyl's O", "neighbours_(and_how_many_O_each_metal_has)": "Zn at 1.96 Å (3 O), In at 2.12 Å (6 O); H at 0.984 Å", "from_the_defect_Å": 0.98, "in_the_perfect_film": "Zn at 1.92 Å (4 O), Zn at 1.93 Å (4 O), Zn at 1.94 Å (4 O), Zn at 2.10 Å (5 O)", "moved_from_there_Å": 2.43, "initial-state_shift_in_r²SCAN_eV": -0.12, "of_which_the_change_from_the_perfect_film_eV": 0.25, "shift_with_the_hole_eV": {"r²SCAN": 0.36, "LAK": 0.48, "HSE06": 0.32}}, {"line": "Zn 2p of atom 33", "is": "a metal with a share of the trapped electrons", "neighbours": "O at 1.97, 2.06 and 2.17 Å; nearest metal Zn at 2.51 Å", "from_the_defect_Å": 3.75, "in_the_perfect_film": "O at 1.92, 1.99, 2.00 and 2.05 Å; nearest metal Zn at 3.04 Å", "moved_from_there_Å": 0.54, "s_electrons_gained_in_r²SCAN": 0.11, "initial-state_shift_in_r²SCAN_eV": 1.07, "of_which_the_change_from_the_perfect_film_eV": 0.91, "shift_with_the_hole_eV": {"r²SCAN": 0.31, "LAK": 0.3, "HSE06": 0.26}}, {"line": "Zn 2p of atom 56", "is": "a metal with a share of the trapped electrons", "neighbours": "O at 1.96, 2.02 and 2.03 Å; nearest metal Zn at 2.51 Å", "from_the_defect_Å": 2.81, "in_the_perfect_film": "O at 1.93, 1.99, 2.00 and 2.02 Å; nearest metal Zn at 3.05 Å", "moved_from_there_Å": 0.18, "s_electrons_gained_in_r²SCAN": 0.06, "initial-state_shift_in_r²SCAN_eV": 0.67, "of_which_the_change_from_the_perfect_film_eV": 0.76, "shift_with_the_hole_eV": {"r²SCAN": 0.04, "LAK": 0.01, "HSE06": -0.01}}], "other_atoms_within_4_Å": {"columns": "the atom (and its neighbours), its distance from the defect in Å, its initial-state shift in r²SCAN, and the change in that from the perfect film, in eV", "rows": ["O 92 (GaZn2) 1.66 0.02 0.36", "Zn 28 (4 O) 2.28 0.17 0.14", "Zn 39 (3 O, was 4 O) 2.32 0.68 0.90", "Zn 52 (4 O, was 5 O) 2.63 0.19 0.29", "Zn 29 (4 O) 2.70 0.24 0.02", "In 3 (6 O, was 5 O) 2.75 -0.63 -0.59", "O 106 (GaZn2, was GaZn3) 2.78 -0.06 -0.06", "O 103 (InGaZn2) 2.89 -0.18 -0.16", "O 127 (GaZn3) 2.95 0.45 0.15", "Ga 11 (4 O) 2.98 0.11 0.08", "O 123 (GaZn3) 3.06 0.48 0.02", "O 144 (InZn3) 3.18 -0.22 -0.33", "O 111 (In2Zn2) 3.35 -0.21 -0.13", "Ga 17 (4 O) 3.36 -0.18 -0.10", "O 86 (InGaZn) 3.46 -0.39 -0.34", "Zn 44 (5 O) 3.50 -0.03 0.09", "O 145 (Ga2Zn) 3.80 -0.25 -0.08", "O 91 (InGa2Zn, was InGaZn2) 3.83 -0.58 -0.48"]}, "initial-state_shifts_in_r²SCAN_of_the_cell's_83_O_other_than_a_hydroxyl's": {"mean_change_from_the_perfect_film_of_the_10_within_4_Å_eV": -0.11, "greatest_eV": {"here": 0.85, "at_the_same_sites_in_the_perfect_film": 1.12}, "number_over_+0.8_eV": {"here": 1, "at_the_same_sites_in_the_perfect_film": 2}}, "rough_addition_to_the_shifts_beside_the_defect_if_it_were_alone,_with_no_background_or_free_carriers,_as_a_point_charge_in_the_film's_calculated_static_permittivity_eV": -0.23, "mean_seconds_for_one_hole_on_16_vCPUs,_with_the_last_two_starting_from_r²SCAN's_orbitals": {"the start in PBEsol": 140, "r²SCAN": 198, "LAK": 221, "HSE06": 1924}, "run_times": ["r²SCAN ground state, with core levels and field gradients, in VASP, 2 runs (154 to 155 atoms): 432 to 549 s each on 16 vCPUs (AMD EPYC).", "single points with a core hole in r²SCAN, then LAK, then HSE06, in VASP, 3 runs (155 atoms): 2,063 to 2,915 s each on 16 vCPUs (AMD EPYC).", "LAK ground state, with core levels and field gradients, in VASP (155 atoms): 423 s on 16 vCPUs (Intel Xeon).", "HSE06 ground state, with core levels and field gradients, in VASP (155 atoms): 3,843 s on 16 vCPUs (AMD EPYC)."]}